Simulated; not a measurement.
{"formula": "VIrPd2", "space_group": "Amm2", "property": "magnetic ground state among collinear orders", "method": {"name": "r²SCAN", "program": "dft", "known_error": "On metals of V to Ni other than oxides and halides in our tests, it told rightly whether a magnet has a net moment or is an antiferromagnet in 82 of 96, made strong magnets' net moments 14% too large on average, and gave moments to 13 of 22 that have no magnetic order. Its competing phases and elements may have used any of our builds. Put on one zero, their energies agreed within 0.13 meV per atom in nine of ten, but about one magnetic run in fifty ended in another state."}, "notes": ["The moments are spins alone, and a site's is that within a sphere whose radius is about 0.4 of its atom's shortest bond.", "A label such as V1 counts that element's sites, in the structure's order.", "The values with spin–orbit coupling rest on a further run, with no atom moved and the spins started along c. All the others leave it out.", "Plain r²SCAN's moments in the antiferromagnetic metals that we tested were about right where the measured ones are large, but 1 to 2 μB too high where those are about 2 μB or less. Plain r²SCAN also gives moments, small or large, to many metals that have no magnetic order."], "caution": "Some of these results are doubtful; see the notes after them.", "values": {"magnetic_order": "antiferromagnetic", "kind_of_order_is_decided_in_this_method": false, "net_moment_μB_per_formula_unit": 0.0, "site_moments_μB": {"V1": [1.11, -1.11], "Ir": [0.13, -0.13]}, "with_spin_orbit": {"sizes_of_spin_moments_μB": {"V": {"from": 0.0, "to": 1.09}}}, "without_it_on_the_same_k_points": {"sizes_of_spin_moments_μB": {"V": {"from": 0.0, "to": 1.09}}}, "list_of_orders": [{"order": "parallel spins", "energy_meV_per_magnetic_atom": 0}, {"order": "the ground state's order (spins opposed in all of the V1–V1 pairs at 4.38 Å and none at 5.44 Å)", "energy_meV_per_magnetic_atom": 0.4}, {"order": "spins opposed in all of the V1–V1 pairs at 4.38 Å and 1/4 at 5.44 Å", "energy_meV_per_magnetic_atom": 15.3}, {"order": "spins opposed in all of the V1–V1 pairs at 4.38 Å and half at 5.44 Å", "energy_meV_per_magnetic_atom": 28}]}, "structure": {"cell": {"a": 4.379, "b": 5.495, "c": 9.393}, "sites": [["V", "2a", 0, 0, 0], ["V", "2b", 0.5, 0, 0.3224], ["Ir", "4d", 0, 0.2477, 0.2482], ["Pd", "2a", 0, 0, 0.495], ["Pd", "2b", 0.5, 0, 0.827], ["Pd", "4e", 0.5, 0.2467, 0.0749]], "relaxed_in": "r²SCAN", "starting_structure": "a calculated one from the Open Quantum Materials Database"}, "ground_state": {"method": "r²SCAN", "program": "dft", "energy_above_hull_meV_per_atom": 91}, "notes_on_the_results": {"notes": ["By their coarse meshes of k-points, the list's energies can be several meV off.", "The magnetic order is undecided, since the lowest states are too close to rank with confidence. One of them has a net moment of 0.3 μB per formula unit, and the values are for another. Spins are opposed in all of the V1–V1 pairs at 4.38 Å and in none at 5.44 Å. The spins form alternating (100) layers, 4.4 Å apart.", "This is the lowest state found from eight collinear starts. The list's distances and energies, per magnetic atom, are from rougher runs with fewer k-points, on the structure relaxed from parallel spins. With the full k-points, and relaxed only where that promised a gain, this state lies 2.0 meV per magnetic atom below parallel spins. Relaxing this order promised next to no gain, so its structure is the one to which the parallel start relaxed. The list leaves out further states, from +39 up. The atoms that count as magnetic here are half of the V."]}}